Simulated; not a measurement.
{"formula": "MnPd4Au4", "space_group": "I4/mmm", "property": "plasma frequency and Fermi velocity", "method": {"name": "r²SCAN", "program": "The DFT code and BoltzTraP2 26.3.1", "known_error": "In our tests on 28 metals, its plasma frequencies missed the measured ones by 13% in the median and were mostly too high, most of all in the magnets Fe and FeSn, at 1.7 and 2.6 times the measured."}, "notes": ["BoltzTraP2 interpolated the bands from 150 irreducible k-points. The sums over the Fermi surface are at 300 K, without spin–orbit coupling. The plasma frequency is Drude's, unscreened. All electrons are taken to have one mean free path λ, which isn't calculated. Correlations that make electrons heavier are left out.", "These are the figures of the magnetic order that is given, and can change much with that order.", "The remaining notes are on the crystal's structure and ground state.", "r²SCAN can give a metal moments that are too large, or that the real one lacks, and can choose the wrong order."], "structure": {"cell": {"a": 8.529, "c": 3.963}, "sites": [["Mn", "2a", 0, 0, 0], ["Pd", "8h", 0.3366, 0.3366, 0], ["Au", "8i", 0.3268, 0, 0]], "relaxed_in": "r²SCAN", "starting_structure": "a calculated one from the Alexandria database"}, "values": {"plasma_frequency_eV": 6.34, "rms_fermi_velocity_1e5_m_per_s": 8.76, "resistivity_times_mean_free_path_1e-16_ohm_m2": 11.2, "lowest_plasma_frequency_eV": 6.26, "highest_plasma_frequency_eV": 6.38, "resistivity_times_mean_free_path_along_best_axis_1e-16_ohm_m2": 10.7, "resistivity_times_mean_free_path_along_worst_axis_1e-16_ohm_m2": 12.3, "spin_polarisation_of_current_percent": 15}, "ground_state": {"method": "r²SCAN", "program": "dft", "energy_above_hull_meV_per_atom": 4, "magnetic_order": "ferromagnetic"}, "notes_on_the_results": {"notes": ["The plasma frequency is 6.38 eV in the ab plane and 6.26 along c, with a root mean square of 6.34.", "The resistivity times λ is 10.7 × 10⁻¹⁶ Ω m² in the ab plane and 12.3 along c, with a harmonic mean of 11.2.", "The mean plasma frequency is 4.81 eV for the majority spin and 4.13 eV for the minority spin, which add in squares. In these sums the two spins have 0.14 and 0.18 states per eV and atom, with root-mean-square velocities of 10.0 and 7.61 × 10⁵ m/s. With one relaxation time, the current's spin polarisation is 15%, in favour of the majority spin."]}, "run_times": {"this_property": ["r²SCAN single point with band energies, 3 runs (9 atoms, 648 k-points, spin-polarised): from 16 s (bands at 78 k-points) to 34 s (bands at 320 k-points) on 16 vCPUs (AMD EPYC), summing to 71 s.", "BoltzTraP2, band interpolation and Boltzmann transport, 2 runs (9 atoms): 22 s (10 bands, 78 irreducible k-points) and 26 s (11 bands, 150 irreducible k-points) on 4 vCPUs (Intel Xeon).", "Together these used 22 vCPU-minutes."]}}